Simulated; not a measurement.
{"formula": "Ca2CeThP4", "space_group": "P2/m", "property": "refractive index and optical absorption", "method": {"name": "r²SCAN+rVV10 by independent particles, moved to HSE06's gap, without excitons, local fields, phonons or spin–orbit coupling", "program": "dft", "known_error": "In our tests on 54 crystals with direct gaps over 1.2 eV, it missed the refractive index measured below the gap by 3% on average, while Abbe numbers were about a quarter too high, and absorption near the edge was often only half the measured."}, "notes": ["r²SCAN+rVV10 misplaces the f levels of Ce, so the transitions from or to them are unreliable.", "The onsets share the error of HSE06's gap. In our three tests on gaps that end in an empty f level, HSE06 without spin–orbit coupling lay 0 to 1.1 eV above the measured optical gap.", "Coordinates of k are in the reciprocal axes of the conventional cell.", "The remaining notes are on the crystal's structure and ground state.", "r²SCAN leaves the 4f electron of trivalent Ce at the Fermi level, which can make an insulator a metal. A partly filled 4f shell has several states in r²SCAN, and a calculation can end in one that is up to 0.1 eV per atom above the lowest."], "caution": "The crystal's structure or ground state is in some doubt; see the notes after the results.", "structure": {"cell": {"a": 7.091, "b": 4.159, "c": 7.199, "beta": 109.8}, "sites": [["Ca", "1a", 0, 0, 0], ["Ca", "1f", 0, 0.5, 0.5], ["Ce", "1e", 0.5, 0.5, 0], ["Th", "1g", 0.5, 0, 0.5], ["P", "2m", 0.2653, 0, 0.7588], ["P", "2n", 0.2618, 0.5, 0.2504]], "relaxed_in": "r²SCAN+rVV10", "starting_structure": "a calculated one from the Alexandria database"}, "values": {"refractive_index_at_long_wavelengths": 3.63, "electronic_permittivity": 13.2, "refractive_index_at_589_nm": 3.13, "refractive_index_at_589_nm_by_polarisation": {"at 8° from c": 3.08, "along b": 3.19, "nearly perpendicular to the bc plane": 3.13}, "birefringence_at_long_wavelengths": 0.331, "birefringence_at_589_nm": 0.109, "abbe_number": null, "onset_of_direct_absorption_at_1_per_μm_eV": 1.12, "onset_above_band_gap_eV": 0.13, "onset_of_direct_absorption_at_10_per_μm_eV": 1.28, "direct_absorption_at_589_nm_per_μm": 33, "efficiency_of_an_ideal_solar_cell_0.5_μm_thick_by_direct_absorption_percent": 28.0}, "ground_state": {"method": "r²SCAN+rVV10", "program": "dft", "energy_above_hull_meV_per_atom": 2, "magnetic_order": "none"}, "notes_on_the_results": {"notes": ["Every transition is moved up by 0.15 eV, which makes the least direct gap 0.99 eV, as in HSE06. That is also its band gap, to within 0.02 eV.", "The transition across r²SCAN+rVV10's least direct gap, at a point near k = (0.05, 0, −0.05), is weak: its Kane energy 2|p|²/m is 0.10 eV, as a mean over polarisations. That is summed over the 2 transitions within about 0.03 eV of the lowest. The first transition at that point whose mean Kane energy is 1 eV or more lies 0.37 eV higher.", "Some polarisation reaches 1 per μm at 1.09 eV, and at 1.20 eV all of them do, a spread of 0.11 eV. The first polarisation lies at 53° from c and the last at 24° from c, 77° apart.", "Up to 8 eV, the mean ε₂, smoothed by 0.1 eV, has peaks of 16 at 1.6 eV, 8.9 at 4.0 eV and 9.2 at 6.2 eV.", "Light of 589 nm lies above the direct gap, so the index there is the real part of a complex one, which we haven't tested and which can change fast with the wavelength. The mean index doesn't rise from 656 nm to 486, where it is 3.13 and 3.00, so it has no Abbe number.", "Sunlight (AM1.5G) offers 49.2 mA/cm² above the band gap of 0.98 eV, of which a film 500 nm thick on a mirror, with no reflection at its front, absorbs 44.0. With only the radiative loss of a perfect absorber with that gap, a film's efficiency would be 28.0%.", "The remaining notes are on the crystal's structure and ground state.", "At its size, the gap in r²SCAN+rVV10 is typically 20 to 40% too narrow, by our tests, and can be under half the real one.", "Its Ce comes out tetravalent, with no moment, which is doubtful in a compound without N, O, F or Cl: in our tests Ce was trivalent in all 30 such compounds that had a gap and a measured structure, though most of their formulas ask for that. So the real crystal, if it exists, may have moments on Ce, and then a narrower gap or none, whatever the method's usual error."]}, "run_times": {"this_property": ["HSE06 single point with band energies (8 atoms, 80 k-points, bands at 9 k-points): 2.5 min on 16 vCPUs (Intel Xeon).", "r²SCAN+rVV10 single point with independent-particle optics (8 atoms, 168 k-points, 84-point k-mesh for the optics, 103 bands, k·p interpolation between the k-points): 69 s on 4 vCPUs (AMD EPYC).", "r²SCAN+rVV10 single point with independent-particle optics (8 atoms, 168 k-points, 1 k-point for the optics, 47 empty bands): 33 s on 4 vCPUs (AMD EPYC).", "Together these used 47 vCPU-minutes."]}}